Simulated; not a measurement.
{"formula": "CsNaTlAs", "space_group": "Imm2", "property": "band gap", "method": {"name": "HSE06, without phonons or spin–orbit coupling, but for the values that name the coupling", "program": "dft", "known_error": "In our tests on 27 semiconductors to which it gave under 1 eV, HSE06 missed the measured gap by 0.2 eV on average."}, "notes": ["HSE06's band edges were sought on its k-mesh, at points where the ground state's bands lie at or near their edges, and where its own levels pointed to a narrower gap. So a place that symmetry doesn't fix is usually taken from those bands, and is only rough.", "The change that spin–orbit coupling makes to the gap is from HSE06 made self-consistent with it.", "Coordinates of k are in the reciprocal axes of the conventional cell."], "values": {"band_gap_eV": 0.45, "gap_type": "indirect", "valence_top_at": "near k = (0, 0.2, 1)", "conduction_bottom_at": "zone-boundary point k = (0.5, 0.5, 0)", "least_direct_gap_eV": 0.58, "least_direct_gap_at": "zone-boundary point k = (0, 0, 1)", "band_gap_with_spin_orbit_eV": 0.45, "least_direct_gap_with_spin_orbit_eV": 0.57}, "structure": {"cell": {"a": 4.477, "b": 5.533, "c": 11.784}, "sites": [["Cs", "2a", 0, 0, 0], ["Na", "2a", 0, 0, 0.3352], ["Tl", "2a", 0, 0, 0.6202], ["As", "2b", 0, 0.5, 0.2629]], "relaxed_in": "r²SCAN+rVV10", "starting_structure": "a calculated one from the Alexandria database"}, "ground_state": {"method": "r²SCAN+rVV10", "program": "dft", "energy_above_hull_meV_per_atom": 89, "band_gap_eV": 0.16, "band_gap_with_spin_orbit_eV": 0.15, "magnetic_order": "none"}, "notes_on_the_results": {"notes": ["The coupling changes the ground state's gap by at most a third, and on average narrows its direct gaps by under a third of the least one, so the bands are taken not to be inverted by it."]}, "run_times": {"this_property": ["HSE06 single point with band energies, 2 runs (4 atoms, 135 k-points): 21 s (bands at 4 k-points) and 24 s (bands at 6 k-points) on 16 vCPUs (Intel Xeon).", "HSE06+SOC single point with band energies, 5 runs (4 atoms, 135 k-points): from 64 s (bands at 4 k-points) to 5.8 min (bands at 10 k-points) on 16 vCPUs, summing to 18 min.", "Together these used 5.0 vCPU-hours."]}}